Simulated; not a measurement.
{"formula": "YMn3Pd12", "space_group": "P4/mmm", "property": "magnetic moments under pressure", "method": {"name": "r²SCAN, from cells of slightly less and more volume with the shape and atoms relaxed, at 0 K", "program": "dft", "known_error": "In our tests of r²SCAN on three strongly magnetic metals, the net moment's fall with pressure was within 12% of the measured one in two of them, but three times too small in YFe₂, and in 29 crystals whose d ln m/d ln V was 1 or more, another meta-GGA found no magnetic order in half, and typically differed by a factor of two in the rest."}, "notes": ["The remaining notes are on the crystal's structure and ground state.", "r²SCAN can give a metal moments that are too large, or that the real one lacks, and can choose the wrong order."], "caution": "The crystal's structure or ground state is in some doubt; see the notes after the results.", "structure": {"cell": {"a": 3.963, "c": 15.742}, "sites": [["Y", "1a", 0, 0, 0], ["Mn", "1b", 0, 0, 0.5], ["Mn", "2g", 0, 0, 0.2576], ["Pd", "1c", 0.5, 0.5, 0], ["Pd", "1d", 0.5, 0.5, 0.5], ["Pd", "2h", 0.5, 0.5, 0.2567], ["Pd", "4i", 0, 0.5, 0.1355], ["Pd", "4i", 0, 0.5, 0.3789]], "relaxed_in": "r²SCAN", "starting_structure": "a calculated one from the Alexandria database"}, "values": {"log_moment_slope_with_log_volume": 0.21, "hydrostatic_bulk_modulus_GPa": 153}, "ground_state": {"method": "r²SCAN", "program": "dft", "energy_above_hull_meV_per_atom": 16, "magnetic_order": "antiferromagnetic", "kind_of_order_is_decided_in_this_method": false}, "notes_on_the_results": {"notes": ["With 2% less and more volume (steps of 0.02 in ln V), and the shape and atoms relaxed, in the same magnetic order, the pressure changes by +3.23 and −2.91 GPa, which is a bulk modulus of 153 GPa. Each 1% of volume changes a by 0.34% and c by 0.32%.", "The integral of the spin density's size, which is 0.98 μB per atom, changes by −0.45% when squeezed and by +0.40% when stretched, so d ln m/d ln V is 0.21.", "The remaining notes are on the crystal's structure and ground state.", "The magnetic order is undecided, since the lowest states are too close to rank with confidence."]}, "run_times": {"this_property": ["r²SCAN relaxation in a fixed cell, 7 runs (32 atoms, 196 k-points, spin-polarised): from 92 s (1 step) to 3.1 min (3 steps) on 16 vCPUs (Intel Xeon), summing to 16 min."]}}